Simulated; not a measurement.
{"formula": "Ca2Ir2Ge", "space_group": "C2/c", "property": "orbital make-up of the electronic states", "method": {"name": "r²SCAN, with Löwdin's projections of the states", "program": "our DFT code", "known_error": "In our tests on 61 crystals, our DFT code and VASP agreed within 0.05 eV on a centre and 1 point on a share nine times in ten, but another choice of orbitals often changes a share by 10 to 60% of itself, and typically moves a centre by 0.1 eV, or by 0.3 for an early metal's d and 0.7 for a metal's p."}, "notes": ["Our DFT code projects the states on free atoms' orbitals, made orthogonal by Löwdin's method, and our own script averages over energy, so counts and shares are approximate.", "A shell's centre is the mean energy of the middle 80% of its filled states, over all its element's atoms, and its marks are the means around their 10% and 90% points. Its count includes its share of the bonds, so a formally empty shell has one too.", "Energies are from the Fermi level, and states are counted down to −12 eV, or −17 for Ge 4s and Ge 4p. A shell may have gaps between its marks, so its centre is a mean and needn't be a level. Weight in a distant band can pull a mark far out, and the centre too.", "Densities of states are of both spins, and are converged to about 5%, except beside narrow peaks and in dips. Those at the Fermi level are averaged over about 0.1 eV, so beside a steep edge they take in its tail.", "The rest of the states lies in shells that aren't named, such as most elements' outer s, or in no orbital, as between the atoms. Most metals' empty p shells aren't projected on, so their neighbours' counts and shares take in part of that weight.", "The empty d shell of Ca is projected on for the shares, and not for the counts.", "The d shell of Ca is wide enough to take in part of the neighbours' states, so its weight at the Fermi level can be too high.", "These states are calculated without spin–orbit coupling, which would split Ir 5d."], "structure": {"cell": {"a": 9.733, "b": 5.771, "c": 7.54, "beta": 101.5}, "sites": [["Ca", "8f", 0.1459, 0.1376, 0.1415], ["Ir", "8f", 0.1369, 0.3509, 0.5104], ["Ge", "4e", 0, 0.5815, 0.25]], "relaxed_in": "r²SCAN", "starting_structure": "a calculated one from the Open Quantum Materials Database"}, "values": {"filled_shells": {"Ir 5d": {"electrons_per_atom": 8.4, "centre_eV": -2.6, "lower_mark_eV": -4.4, "upper_mark_eV": -1.1}, "Ge 4s": {"electrons_per_atom": 1.6, "centre_eV": -9.14, "lower_mark_eV": -10.1, "upper_mark_eV": -3.1}, "Ge 4p": {"electrons_per_atom": 3.1, "centre_eV": -3.62, "lower_mark_eV": -5.6, "upper_mark_eV": -0.9}}, "states_at_the_fermi_level_per_eV_per_atom": 0.18, "mean_states_per_eV_per_atom_in_ranges_from_the_fermi_level": {"−1.5 to 0 eV": 0.52, "−0.3 to 0 eV": 0.2, "0 to 0.3 eV": 0.24, "0 to 1.5 eV": 0.47}, "shares_at_the_fermi_level_percent": {"Ir 5d": 38, "Ca 3d": 20, "Ge 4p": 19, "Ge 4s": 2, "the rest": 21}, "states_at_the_fermi_level_per_eV_per_atom_of_its_element": {"Ca 3d": 0.091, "Ir 5d": 0.17, "Ge 4s": 0.016, "Ge 4p": 0.18}}, "ground_state": {"method": "r²SCAN", "program": "our DFT code", "energy_above_hull_meV_per_atom": 0, "magnetic_order": "none"}, "notes_on_the_results": {"notes": ["Within 1.5 eV of the Fermi level the density of states, per eV and atom and averaged over about 0.1 eV, is highest (0.76) at the lower end of that range. Within 1.5 eV of the Fermi level it is lowest (0.17) at −0.05 eV."]}, "run_times": {"this_property": ["Our DFT code, r²SCAN single point with density of states, 2 runs (10 atoms, 245 k-points, 1,521-point k-mesh for the density of states): 25 to 36 s each on 16 vCPUs (AMD EPYC).", "Of these, the runs added for the analysis of the shells (methods run: r²SCAN) used 9.6 vCPU-minutes.", "Of these, the runs added for the analysis of the Fermi level (methods run: r²SCAN) used 6.7 vCPU-minutes.", "A calculation may also rest on runs that weren't added for it."]}}